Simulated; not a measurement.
{"material": "HfOs on InAs(001)", "family": "metallic compounds on III–V and II–VI semiconductors", "design": {"semiconductor": "InAs", "face": "(001)", "contact": "HfOs"}, "name": "HfOs on InAs(001)", "semiconductor": "InAs", "semiconductor_face": "(001)", "contact": "HfOs", "contact_structure": "relaxed from COD 1523505", "contact_space_group": "Pm-3m", "spin": "none, so any magnetic order is left out", "terminating_element": null, "segregated_element": null, "method": "Periodic cells of alternating semiconductor and contact, each with two interfaces and its own orientation of the contact, which takes the strain. The learned potential PET-MAD chose each cell's endings and arrangement. Our DFT code then relaxed all but the semiconductor's middle in r²SCAN (PAW, 480 eV). A barrier joins r²SCAN's Fermi level to the bulk's HSE06 band edges through the electrostatic potential in that middle, with spin–orbit coupling in the valence edge. It and the interface energy are means of the cell's two interfaces. The interface energy is against the bulk semiconductor and the strained contact, whose strain energy is the learned potential's, at the chemical potentials given, which are in the middle of any range that is left free, and against the pure element for any added atoms. That with no reservoir has each cell at the potentials that favour it least, of those that the two crystals allow. A relaxation has settled once its forces are under 0.12 eV/Å and the next step promises under 0.03 eV, or once they are under 0.35 eV/Å and two steps have gained under 0.03 eV.", "check_against_measurements": {"summary": "This method failed its comparison with measurements on such contacts. Against 47 published barriers of cleanly laid contacts on III–V crystals, nearly all pure metals and two on an antimony-covered face, it was 0.30 eV off (root mean square), and 0.19 eV too low on average. The difference between two contacts on one crystal was 0.22 eV off, which is worse than the 0.17 eV of predicting none, though the difference between two semiconductors under one metal did beat that. These compounds, the ordered alloys and interface energies are unchecked. So these values are this method's, and aren't known to be a real contact's.", "properties": {}}, "notes": ["with one cell, the barrier is that of the arrangement found, and another search could give a different one", "arsenic's chemical potential is against its layers as r²SCAN relaxed them, which lie much further apart than in grey arsenic", "every interface is clean and at 0 K; the search lets the outer 3 to 4 Å of each crystal mix, which for a reactive metal can take up most or all of the contact, as that may be only 11 Å thick", "the search is short and can miss the lowest arrangement, and the barriers have no image lowering or band bending", "the k-mesh is shifted to leave out the zone's centre, so states at a band's very edge aren't sampled; a negative barrier means that the Fermi level lies in the band, and its size is rough", "VASP supplied the band edges' small steps from the k-mesh to the true extrema, and the spin–orbit shift"], "caution": "Some of these results are doubtful; see the notes after them.", "electron_barrier_eV": -0.47, "hole_barrier_eV": 0.72, "hse06_band_gap_eV": 0.25, "interface_energy_J_per_m2": 0.72, "interface_energy_with_no_reservoir_J_per_m2": 1.58, "values_are": "means over the cells", "cells_without_a_result": 0, "barrier_standard_error_eV": 0.14, "barrier_standard_error_is": "from the 0.14 eV by which such a contact's cells usually scatter", "chemical_potentials_against_the_elements_eV": {"In": -0.39, "As": -0.39, "Hf": -0.77, "Os": -0.77}, "cells": [{"contact_face": "(100)", "contact_strains_percent": [-0.8, -0.8], "area_angstrom2": 93.3, "formula": "As48Hf45In40Os36", "electron_barrier_eV": -0.47, "hole_barrier_eV": 0.72, "interface_energy_J_per_m2": 0.72, "rough_electron_barriers_at_the_semiconductors_upper_and_lower_faces_from_the_field_in_its_middle_eV": [-0.33, -0.6], "k_mesh": [4, 4, 1], "largest_force_eV_per_angstrom": 0.088, "relaxation_settled": true, "thickest_mixed_layer_angstrom": 0.0, "contact_atoms": 81, "contact_atoms_over_3.6_angstrom_from_the_semiconductors": 53, "structure_from_the_learned_potential": {"lattice_angstrom": [[4.319, 8.638, 0.0], [-8.638, 4.319, 0.0], [2.018, -5.477, 41.695]], "species": ["Hf", "Hf", "Hf", "Hf", "Hf", "Hf", "Hf", "Hf", "Hf", "Os", "Os", "Os", "Os", "Os", "Os", "Os", "Os", "Os", "Hf", "Hf", "Hf", "Hf", "Hf", "Hf", "Hf", "Hf", "Hf", "As", "As", "As", "As", "As", "As", "In", "In", "In", "In", "In", "As", "As", "As", "As", "As", "In", "In", "In", "In", "In", "As", "As", "As", "As", "As", "In", "In", "In", "In", "In", "As", "As", "As", "As", "As", "In", "In", "In", "In", "In", "As", "As", "As", "As", "As", "In", "In", "In", "In", "In", "As", "As", "As", "As", "As", "In", "In", "In", "In", "In", "As", "As", "As", "As", "As", "In", "In", "In", "In", "In", "As", "As", "As", "As", "As", "In", "In", "In", "In", "In", "As", "As", "As", "As", "As", "As", "As", "Hf", "Hf", "Hf", "Hf", "Hf", "Hf", "Hf", "Hf", "Hf", "Os", "Os", "Os", "Os", "Os", "Os", "Os", "Os", "Os", "Hf", "Hf", "Hf", "Hf", "Hf", "Hf", "Hf", "Hf", "Hf", "Os", "Os", "Os", "Os", "Os", "Os", "Os", "Os", "Os", "Hf", "Hf", "Hf", "Hf", "Hf", "Hf", "Hf", "Hf", "Hf", "Os", "Os", "Os", "Os", "Os", "Os", "Os", "Os", "Os"], "cartesian_positions_angstrom": [[-5.128, 7.846, -18.224], [-2.235, 6.397, -18.224], [-6.581, 4.962, -18.217], [-3.691, 3.514, -18.215], [-0.803, 9.278, -18.178], [-3.693, 10.724, -18.16], [-0.821, 2.075, -18.159], [0.633, 4.96, -18.164], [2.067, 7.838, -18.122], [-4.4, 5.678, -16.666], [-0.096, 7.12, -16.53], [1.359, 2.792, -16.528], [-2.965, 8.529, -16.52], [1.321, 9.996, -16.492], [-1.515, 11.46, -16.506], [-1.546, 4.248, -16.494], [2.785, 5.677, -16.477], [4.222, 8.549, -16.47], [-5.07, 7.738, -15.0], [-3.75, 3.641, -14.962], [-6.512, 5.041, -14.96], [-2.242, 6.39, -14.932], [-3.578, 10.678, -14.892], [-0.867, 9.242, -14.86], [-0.82, 2.139, -14.848], [0.581, 4.897, -14.808], [1.976, 7.82, -14.752], [4.322, 8.545, -13.652], [-5.704, 9.813, -13.549], [1.168, 10.184, -13.474], [-0.352, 6.97, -13.091], [-4.338, 5.806, -13.092], [0.281, 3.246, -12.664], [-2.171, 10.573, -12.047], [1.72, 6.451, -11.321], [-6.391, 6.451, -11.317], [-2.311, 6.476, -11.27], [-1.779, 2.282, -11.299], [-6.485, 4.08, -10.173], [-2.206, 8.776, -10.012], [2.222, 8.661, -9.955], [-6.43, 8.642, -9.809], [-2.206, 4.344, -9.782], [-0.016, 8.682, -8.455], [-8.544, 4.245, -8.457], [-4.462, 4.284, -8.413], [-4.26, 8.694, -8.324], [0.013, 4.3, -8.296], [-0.013, 10.791, -6.885], [-4.332, 6.465, -6.912], [-4.304, 10.826, -6.84], [0.011, 2.084, -6.902], [0.003, 6.523, -6.903], [2.16, 6.478, -5.344], [-2.16, 2.16, -5.344], [-2.16, 6.478, -5.344], [-2.16, 10.797, -5.344], [-6.478, 6.478, -5.344], [2.16, 8.638, -3.818], [-2.16, 4.319, -3.818], [-2.16, 8.638, -3.818], [-6.478, 4.319, -3.818], [2.16, 4.319, -3.818], [-4.319, 8.638, -2.29], [0.0, 0.0, -2.29], [0.0, 4.319, -2.29], [0.0, 8.638, -2.29], [-4.319, 4.319, -2.29], [-4.319, 10.797, -0.764], [0.0, 2.16, -0.764], [0.0, 6.478, -0.764], [-4.319, 2.16, -0.764], [-4.319, 6.478, -0.764], [-2.16, 6.478, 0.764], [-2.16, 10.797, 0.764], [-6.478, 6.478, 0.764], [2.16, 6.478, 0.764], [-2.16, 2.16, 0.764], [-2.16, 8.638, 2.29], [-6.478, 4.319, 2.29], [2.16, 4.319, 2.29], [2.16, 8.638, 2.29], [-2.16, 4.319, 2.29], [0.0, 4.319, 3.818], [0.0, 8.638, 3.818], [-4.319, 4.319, 3.818], [-4.319, 8.638, 3.818], [4.319, 8.638, 3.818], [0.0, 6.478, 5.344], [-4.319, 2.16, 5.344], [-4.319, 6.478, 5.344], [-4.319, 10.797, 5.344], [0.0, 2.16, 5.344], [-6.504, 6.472, 6.828], [2.164, 6.58, 6.864], [-2.169, 2.102, 6.885], [-2.137, 6.506, 6.833], [-2.152, 10.744, 6.872], [2.114, 4.373, 8.271], [-2.181, 4.317, 8.319], [-6.452, 4.285, 8.374], [-2.168, 8.611, 8.472], [2.13, 8.647, 8.61], [-4.3, 5.126, 9.637], [-4.454, 7.951, 9.677], [-0.029, 4.364, 9.778], [0.116, 0.187, 9.952], [-0.101, 8.41, 10.136], [0.403, 2.381, 11.424], [0.117, 6.112, 11.785], [-5.152, 8.629, 12.16], [-3.757, 4.666, 12.187], [-0.995, 10.119, 12.228], [-3.787, 11.774, 12.346], [1.952, 8.895, 12.534], [2.584, 6.572, 13.549], [1.218, 3.772, 13.599], [-0.172, 1.051, 13.666], [-5.935, 3.82, 13.704], [-0.263, 8.02, 13.718], [-3.131, 9.521, 13.719], [-3.123, 2.438, 13.716], [-1.623, 5.244, 13.751], [-4.519, 6.66, 13.811], [-3.83, 11.716, 15.309], [1.931, 8.834, 15.315], [-6.689, 5.978, 15.318], [-0.941, 10.29, 15.327], [-0.944, 3.104, 15.342], [-2.387, 7.374, 15.349], [0.51, 5.936, 15.377], [-5.278, 8.843, 15.392], [-3.817, 4.514, 15.443], [2.657, 6.685, 16.954], [-0.229, 0.921, 16.963], [1.217, 3.802, 16.996], [-3.112, 9.57, 17.003], [-0.22, 8.116, 16.998], [-5.993, 3.798, 17.005], [-3.106, 2.354, 17.001], [-1.657, 5.234, 17.036], [-4.546, 6.681, 17.044], [-0.95, 10.276, 18.616], [1.936, 8.835, 18.595], [-3.829, 11.718, 18.61], [-2.386, 7.4, 18.637], [0.497, 5.957, 18.631], [-5.265, 8.839, 18.637], [-3.827, 4.518, 18.652], [-0.943, 3.075, 18.625], [-6.707, 5.957, 18.62], [-0.23, 8.12, 20.246], [2.652, 6.68, 20.234], [-3.109, 9.559, 20.264], [-1.667, 5.242, 20.276], [1.214, 3.8, 20.259], [-4.547, 6.68, 20.287], [-3.106, 2.362, 20.245], [-0.225, 0.921, 20.233], [-5.987, 3.802, 20.262], [-0.957, 10.281, 21.886], [1.933, 8.837, 21.849], [-3.825, 11.712, 21.888], [-2.399, 7.398, 21.919], [0.489, 5.957, 21.896], [-5.267, 8.834, 21.905], [-3.83, 4.525, 21.916], [-0.945, 3.083, 21.892], [-6.7, 5.958, 21.894]]}, "structure_relaxed_in_r2scan": {"lattice_angstrom": [[4.319, 8.638, 0.0], [-8.638, 4.319, 0.0], [2.028, -5.484, 41.74]], "species": ["Hf", "Hf", "Hf", "Hf", "Hf", "Hf", "Hf", "Hf", "Hf", "Os", "Os", "Os", "Os", "Os", "Os", "Os", "Os", "Os", "Hf", "Hf", "Hf", "Hf", "Hf", "Hf", "Hf", "Hf", "Hf", "As", "As", "As", "As", "As", "As", "In", "In", "In", "In", "In", "As", "As", "As", "As", "As", "In", "In", "In", "In", "In", "As", "As", "As", "As", "As", "In", "In", "In", "In", "In", "As", "As", "As", "As", "As", "In", "In", "In", "In", "In", "As", "As", "As", "As", "As", "In", "In", "In", "In", "In", "As", "As", "As", "As", "As", "In", "In", "In", "In", "In", "As", "As", "As", "As", "As", "In", "In", "In", "In", "In", "As", "As", "As", "As", "As", "In", "In", "In", "In", "In", "As", "As", "As", "As", "As", "As", "As", "Hf", "Hf", "Hf", "Hf", "Hf", "Hf", "Hf", "Hf", "Hf", "Os", "Os", "Os", "Os", "Os", "Os", "Os", "Os", "Os", "Hf", "Hf", "Hf", "Hf", "Hf", "Hf", "Hf", "Hf", "Hf", "Os", "Os", "Os", "Os", "Os", "Os", "Os", "Os", "Os", "Hf", "Hf", "Hf", "Hf", "Hf", "Hf", "Hf", "Hf", "Hf", "Os", "Os", "Os", "Os", "Os", "Os", "Os", "Os", "Os"], "cartesian_positions_angstrom": [[-5.126, 7.864, -18.239], [-2.227, 6.421, -18.249], [-6.576, 4.98, -18.226], [-3.682, 3.534, -18.236], [-0.795, 9.298, -18.2], [-3.688, 10.743, -18.188], [-0.81, 2.096, -18.174], [0.638, 4.982, -18.185], [2.078, 7.858, -18.132], [-4.392, 5.703, -16.678], [-0.088, 7.142, -16.546], [1.375, 2.812, -16.562], [-2.954, 8.563, -16.565], [1.336, 10.017, -16.51], [-1.509, 11.476, -16.548], [-1.536, 4.272, -16.545], [2.802, 5.686, -16.517], [4.24, 8.567, -16.511], [-5.054, 7.779, -15.017], [-3.737, 3.666, -14.999], [-6.472, 5.06, -14.975], [-2.236, 6.411, -14.978], [-3.573, 10.699, -14.936], [-0.869, 9.236, -14.894], [-0.776, 2.175, -14.888], [0.582, 4.936, -14.841], [1.978, 7.821, -14.764], [4.342, 8.586, -13.712], [-5.719, 9.828, -13.548], [1.185, 10.196, -13.554], [-0.361, 6.967, -13.097], [-4.31, 5.858, -13.077], [0.279, 3.294, -12.621], [-2.217, 10.56, -12.057], [1.68, 6.406, -11.307], [-6.375, 6.441, -11.345], [-2.302, 6.456, -11.266], [-1.765, 2.248, -11.339], [-6.504, 4.076, -10.162], [-2.228, 8.757, -9.988], [2.201, 8.642, -9.954], [-6.43, 8.612, -9.778], [-2.214, 4.305, -9.78], [-0.031, 8.676, -8.467], [-8.56, 4.244, -8.47], [-4.47, 4.277, -8.426], [-4.266, 8.686, -8.307], [0.005, 4.287, -8.305], [-0.016, 10.785, -6.874], [-4.333, 6.451, -6.889], [-4.309, 10.831, -6.826], [0.006, 2.077, -6.882], [0.001, 6.517, -6.893], [2.16, 6.478, -5.344], [-2.16, 2.16, -5.344], [-2.16, 6.478, -5.344], [-2.16, 10.797, -5.344], [-6.478, 6.478, -5.344], [2.16, 8.638, -3.818], [-2.16, 4.319, -3.818], [-2.16, 8.638, -3.818], [-6.478, 4.319, -3.818], [2.16, 4.319, -3.818], [-4.319, 8.638, -2.29], [0.0, 0.0, -2.29], [0.0, 4.319, -2.29], [0.0, 8.638, -2.29], [-4.319, 4.319, -2.29], [-4.319, 10.797, -0.764], [0.0, 2.16, -0.764], [0.0, 6.478, -0.764], [-4.319, 2.16, -0.764], [-4.319, 6.478, -0.764], [-2.16, 6.478, 0.764], [-2.16, 10.797, 0.764], [-6.478, 6.478, 0.764], [2.16, 6.478, 0.764], [-2.16, 2.16, 0.764], [-2.16, 8.638, 2.29], [-6.478, 4.319, 2.29], [2.16, 4.319, 2.29], [2.16, 8.638, 2.29], [-2.16, 4.319, 2.29], [0.0, 4.319, 3.818], [0.0, 8.638, 3.818], [-4.319, 4.319, 3.818], [-4.319, 8.638, 3.818], [4.319, 8.638, 3.818], [0.0, 6.478, 5.344], [-4.319, 2.16, 5.344], [-4.319, 6.478, 5.344], [-4.319, 10.797, 5.344], [0.0, 2.16, 5.344], [-6.507, 6.476, 6.86], [2.168, 6.544, 6.874], [-2.166, 2.1, 6.895], [-2.14, 6.458, 6.851], [-2.153, 10.72, 6.877], [2.063, 4.371, 8.302], [-2.2, 4.287, 8.355], [-6.465, 4.257, 8.371], [-2.227, 8.576, 8.429], [2.115, 8.624, 8.569], [-4.341, 5.09, 9.69], [-4.488, 7.948, 9.72], [-0.07, 4.285, 9.881], [0.08, 0.184, 9.946], [-0.138, 8.386, 10.066], [0.711, 2.287, 11.369], [0.15, 6.131, 11.818], [-5.114, 8.654, 12.25], [-3.749, 4.68, 12.229], [-0.929, 10.075, 12.034], [-3.738, 11.77, 12.379], [1.955, 8.964, 12.539], [2.584, 6.623, 13.567], [1.229, 3.807, 13.638], [-0.146, 1.079, 13.694], [-5.92, 3.819, 13.742], [-0.264, 8.07, 13.783], [-3.037, 9.541, 13.758], [-3.152, 2.45, 13.779], [-1.614, 5.276, 13.795], [-4.508, 6.671, 13.836], [-3.825, 11.738, 15.337], [1.943, 8.862, 15.346], [-6.678, 5.99, 15.355], [-0.935, 10.321, 15.411], [-0.941, 3.117, 15.356], [-2.371, 7.41, 15.401], [0.514, 5.972, 15.384], [-5.265, 8.869, 15.382], [-3.801, 4.541, 15.468], [2.667, 6.701, 16.969], [-0.217, 0.942, 16.983], [1.225, 3.822, 17.008], [-3.104, 9.584, 17.028], [-0.205, 8.136, 17.034], [-5.984, 3.821, 17.029], [-3.089, 2.373, 17.034], [-1.643, 5.256, 17.062], [-4.539, 6.704, 17.064], [-0.941, 10.292, 18.653], [1.951, 8.852, 18.627], [-3.819, 11.736, 18.631], [-2.376, 7.419, 18.668], [0.513, 5.975, 18.655], [-5.254, 8.859, 18.656], [-3.818, 4.535, 18.671], [-0.927, 3.094, 18.648], [-6.697, 5.978, 18.647], [-0.214, 8.134, 20.279], [2.664, 6.695, 20.261], [-3.096, 9.575, 20.288], [-1.653, 5.256, 20.297], [1.226, 3.814, 20.28], [-4.536, 6.696, 20.307], [-3.094, 2.376, 20.273], [-0.213, 0.937, 20.26], [-5.975, 3.817, 20.282], [-0.946, 10.301, 21.909], [1.946, 8.852, 21.874], [-3.808, 11.727, 21.901], [-2.386, 7.416, 21.937], [0.503, 5.973, 21.914], [-5.253, 8.849, 21.926], [-3.822, 4.549, 21.931], [-0.932, 3.101, 21.907], [-6.682, 5.974, 21.908]]}}], "notes_on_the_results": {"notes": ["in cell 1 the two interfaces together are rich in the semiconductor's anions, as the search could choose among a face's endings and add atoms; a real contact with fewer to draw on could have another barrier", "at electron barriers under 0.11 eV the Fermi level is inside r²SCAN's own conduction band, whose electrons may hold the barrier up", "the search could add or remove atoms at the chemical potentials given, as if from a reservoir, and the interface energy includes what that gained; had the two crystals been their only source, with pure elements left over, the same cells would give 1.58 J/m², or less if those elements reacted in turn"]}, "run_times": ["structure search with the learned potential PET-MAD, 5 runs (66 to 169 atoms): 304 to 941 s each on 16 vCPUs (AMD EPYC, Intel Xeon).", "r²SCAN relaxation in our DFT code (169 atoms): 275 s on 60 vCPUs (AMD EPYC).", "r²SCAN single point in our DFT code (169 atoms): 1,071 s on 60 vCPUs (AMD EPYC)."]}